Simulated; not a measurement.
{"formula": "Cu3(CO3)2(OH)2", "space_group": "P2_1/c", "property": "band gap and magnetic moments under pressure", "method": {"name": "r²SCAN, from cells of slightly less and more volume with the shape and atoms relaxed, at 0 K", "program": "dft", "known_error": "In our tests of r²SCAN on nine mostly stiff crystals without moments, the gap's dE/d ln V was on average 1.0 eV from the measured one and its dE/dP 7 meV per GPa, though a soft crystal's error per GPa can be many times that, and those tests say nothing of a magnet's slopes."}, "notes": ["The remaining notes are on the crystal's structure and ground state.", "r²SCAN can choose the wrong magnetic order, or give one to a crystal that really has none."], "caution": "Some of these results are doubtful; see the notes after them.", "values": {"gap_slope_with_pressure_meV_per_GPa": 11.7, "gap_slope_with_log_volume_eV": -0.51, "least_direct_gap_slope_with_log_volume_eV": null, "log_moment_slope_with_log_volume": 0.02, "hydrostatic_bulk_modulus_GPa": 43.4}, "structure": {"cell": {"a": 4.998, "b": 5.87, "c": 10.381, "beta": 92.6}, "sites": [["Cu", "2a", 0, 0, 0], ["Cu", "4e", 0.2528, -0.0003, 0.5838], ["H", "4e", 0.1786, 0.7003, 0.8718], ["C", "4e", 0.3315, 0.1946, 0.8185], ["O", "4e", 0.07, 0.6878, 0.9471], ["O", "4e", 0.1071, 0.0917, 0.8317], ["O", "4e", 0.433, 0.1996, 0.7077], ["O", "4e", 0.4505, 0.2103, 0.4168]], "relaxed_in": "r²SCAN", "starting_structure": "a measured one from the Crystallography Open Database"}, "ground_state": {"method": "r²SCAN", "program": "dft", "energy_above_hull_meV_per_atom": 0, "band_gap_eV": 1.41, "magnetic_order": "ferrimagnetic", "kind_of_order_is_decided_in_this_method": false}, "notes_on_the_results": {"notes": ["With 2% less and more volume (steps of 0.02 in ln V), and the shape and atoms relaxed, in the same magnetic order, the pressure changes by +0.91 and −0.83 GPa, which is a bulk modulus of 43.4 GPa. Each 1% of volume changes a by 0.61%, b by 0.39% and c by 0.04%, and the angles too.", "The r²SCAN gap changes by +9 meV when squeezed and by −12 meV when stretched, so dE/d ln V is −0.51 eV and dE/dP is 11.7 meV per GPa.", "The least direct gap changes by +20 meV when squeezed and by −39 meV when stretched. Those make no single slope. The squeezed side alone gives a dE/d ln V of −1.01 eV and the stretched side −1.96, and neither counts as a result.", "The integral of the spin density's size, which is 0.20 μB per atom, changes by −0.06% when squeezed and by +0.02% when stretched, so d ln m/d ln V is 0.02. The net moment doesn't change.", "A slope of under 1 eV in the volume is within the method's error, so even its sign is unsure.", "The remaining notes are on the crystal's structure and ground state.", "The magnetic order is undecided, since the lowest states are too close to rank with confidence.", "The gap depends on the order: in r²SCAN and on the same k-points, another state, with opposed spins and no net moment, has a gap that is 0.10 eV wider.", "In its magnetic order, a distortion shifts atoms by up to 0.01 Å, which is averaged out in the structure that is given.", "Without a U, the gap in r²SCAN of a compound with moments on an open d shell can be several times too narrow."]}, "run_times": {"this_property": ["r²SCAN relaxation in a fixed cell, 9 runs (30 atoms, 140 k-points, spin-polarised): from 44 s (3 steps) to 2.1 min (6 steps) on 16 vCPUs (AMD EPYC), summing to 13 min.", "r²SCAN single point with band energies, 3 runs (30 atoms, 140 k-points, spin-polarised): from 42 s (bands at 29 k-points) to 50 s (bands at 59 k-points) on 16 vCPUs (AMD EPYC), summing to 2.2 min.", "Together these used 4.1 vCPU-hours."]}}